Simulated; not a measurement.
{"formula": "SrS2", "space_group": "I4/mcm", "property": "point defect", "of": {"defect": "S vacancy"}, "method": {"name": "DD-RSH-CAM supercell at one k-point, with the atoms held where r²SCAN left them after a search in PBEsol, and corrected for its size", "program": "VASP 6.6.1, with our DFT code for the band gap and the permittivities, and pydefect 0.10.1 for the correction", "known_error": "Seven anion vacancies' levels were 0.2 eV from measured ones on average."}, "notes": ["Charges from +2 to −2 were calculated, in a supercell of 48 atoms whose images lie 11.6 Å apart. There, at one mean-value k-point, away from Γ, VASP relaxed eight defect structures with PBEsol, and then, with r²SCAN, the best at each charge that the defect held. A relaxation stops, often at its first step in the second functional, once it is predicted to gain under 4 meV more in the first or 8 meV in the second, and that gain is counted. One that runs out of steps may have up to 50 meV left. The size correction (after Kumagai and Oba) uses a static permittivity of 9.2 to 9.5 by axis.", "The remaining notes are on the crystal's structure and ground state.", "The measured crystal that matches it was made under high pressure, and may be only metastable at normal pressure.", "The gap in r²SCAN is typically 20 to 30% too narrow, by our tests."], "caution": "Some of these results are doubtful; see the notes after them.", "structure": {"cell": {"a": 6.128, "c": 7.683}, "sites": [["Sr", "4a", 0, 0, 0.25], ["S", "8h", 0.1218, 0.6218, 0]], "relaxed_in": "r²SCAN", "starting_structure": "a measured one from the Crystallography Open Database"}, "values": {"host_band_gap_eV": 3.0, "stable_charges": null, "transition_levels": [{"charges": "0/-2", "above_valence_band_eV": null, "below_conduction_band_eV": null}]}, "ground_state": {"method": "r²SCAN", "program": "our DFT code", "energy_above_hull_meV_per_atom": 22, "magnetic_order": "none"}, "notes_on_the_results": {"notes": ["VASP then ran DD-RSH-CAM on three of the defect's structures and on the perfect cell, with the atoms held. Those are the states that were stable in r²SCAN or might become so, and the hybrid hasn't tested any other charge. The valence-band top is the perfect cell's highest level, moved by r²SCAN's step from its k-point to the true top, and the gap of 3.0 eV is DD-RSH-CAM's by our DFT code. DD-RSH-CAM's share of exact exchange falls from 100% at short range to 20% at long range, which is the inverse of the crystal's electronic permittivity, and is half way between at 0.4 Å.", "The study in r²SCAN has these doubts. At a charge of −2, but for the move of the conduction-band bottom to HSE06's, electrons are bound hardly more deeply than in the perfect crystal, if at all, and may lie on the host. So that charge isn't counted. A separate search, for the crystal's doping limits, found this defect lower, with a formation energy at the valence-band top of 6.17 eV at a charge of −3, 8.05 eV at −4 and 10.39 eV at −5. So which charges are stable isn't settled, nor is any level or energy that this undercuts. Whether a charge more negative than 0 is stable isn't known, since that turns on an energy that this method can't give. The hybrid ran only on its structures, so a level beside a charge of −2, −3, −4 and −5 isn't settled here either.", "As the Fermi level rises through the gap, the defect's charge seems to go from 0 to −2. (0/−2) isn't settled, and came out 1.86 eV above the valence-band top and 1.14 eV below the conduction-band bottom. It takes more than one electron at once (negative U), and there the charge −1 lies 0.23 eV higher. No positive state was found to be stable in the gap.", "Counting from the valence-band top, the study from r²SCAN's energies, in HSE06's gap of 2.4 eV, has (0/−2) at 1.43 eV. That puts (0/−2) 0.92 eV below HSE06's conduction-band bottom. Not all of that study's levels are settled.", "At a charge of 0, its nearest S (at first 2.11 Å away) moves about 0.5 Å inwards. At a charge of −2, its nearest S (at first 2.11 Å away) moves about 0.85 Å inwards.", "The remaining notes are on the crystal's structure and ground state.", "Only estimates put some other structures of this formula higher, so one may still be lower. They rest partly on a stored DFT result in ABINIT's r²SCAN, shifted by a fit to the scale of our DFT code's r²SCAN, and partly on a structure that a learned potential relaxed, and DFT didn't."]}, "run_times": {"this_property": ["Our DFT code, r²SCAN DFPT permittivity and Born charges with their ground state (6 atoms, 5×5×5 k-mesh, further k-points of its own for the field's response): 20 s on 4 vCPUs (AMD EPYC).", "Our DFT code, RPA@r²SCAN dielectric matrix at one q-point with its ground state (6 atoms, 4 k-points, 1,295 empty bands, 150 eV screening cutoff): 75 s on 16 vCPUs (Intel Xeon).", "Our DFT code, DD-RSH-CAM single point (6 atoms, 75 k-points): 15 s on 16 vCPUs (Intel Xeon).", "Our DFT code, DD-RSH-CAM's screened stand-in single point with band energies (6 atoms, 75 k-points, bands at 4 k-points): 19 s on 16 vCPUs (Intel Xeon).", "Our DFT code, r²SCAN single point (6 atoms, 75 k-points): 6 s on 4 vCPUs (Intel Xeon Platinum 8259CL).", "Our DFT code, HSE06 single point with band energies (6 atoms, 75 k-points, bands at 4 k-points): 20 s on 16 vCPUs (Intel Xeon).", "Our DFT code, r²SCAN single point with band energies (6 atoms, 5×5×5 k-mesh, bands at 4 k-points): 7 s on 4 vCPUs (Intel Xeon).", "Our DFT code, r²SCAN DFPT Γ-point phonons, permittivity and Born charges with their ground state (6 atoms, 5×5×5 k-mesh, further k-points of its own for the field's response): 10 s on 16 vCPUs (AMD EPYC).", "pydefect, finite-size charge corrections, 11 runs: 2 to 3 s each on 4 vCPUs (AMD EPYC), summing to 28 s.", "Its runs, timed or not, include those on the perfect crystal, and the semilocal search for the defect's structures."]}}